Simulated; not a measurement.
{"material": "amorphous SiO₂/largely crystalline HfO₂ with an oxide layer of 75% Ti and 25% Nb", "family": "dipole layers between amorphous silica and largely crystalline hafnia", "design": {"dopant": "Ti", "codopant": "Nb", "share": 25}, "added_cations_1e14_per_cm2": {"Nb": 1.81, "Ti": 5.44}, "method": "Learned potentials made this structure. NEP89 quenched the two films, and PET-MAD relaxed them, and then, with every mass set to 25 u, melted the middle of the stack at 5000 K, held it at 3200 K for 4.5 ps, cooled it to 1400 K in 9 ps and then to 100 K, and relaxed it. r²SCAN at 500 eV (PAW, Γ point, dipole correction) then relaxed it for up to 12 steps, towards 0.12 eV/Å. Atoms tagged 0 stayed where the potentials put them, and those tagged 2 moved as one body. The undoped stacks' and crystalline oxides' values were calculated beforehand in the DFT code, with the same PAW files. A threshold shift is the vacuum step of a blank, which is the same stack with a layer of HfO₂, less this stack's.", "check_against_measurements": "This method missed its check: for six elements, differences between mean shifts were 0.32 V off, where 0.25 was allowed and predicting no change gives 0.44. That supports a large change's direction, and not its size. The other quantities are unchecked. No measured shift was compared for Nb. Measured with Ti alone, in other stacks: about +0.25 V for 1 nm of its oxide (Maeng et al., Applied Physics Letters 96, 082905, 2010).", "limits": "There is no silicon channel, gate metal or fixed charge, and the layer was put at the interface by hand. The potentials have no explicit long-range electrostatics. PET-MAD's energies favour large dipoles more than r²SCAN's do, so it probably exaggerates differences between layers. The slab's free faces can set its gap. The melt's height is fixed by an assumed volume for each oxide, which the added thickness mostly repeats.", "note": "This is one small glass. Its step scatters from glass to glass by 0.6 to 1.2 V, depending on the layer, so only the mean of many is a prediction. A state's shares are as the DFT code divides it among the atoms, and another division would give other shares.", "zero_of_the_shifts": "The blank only adds HfO₂ to HfO₂, which should shift nothing, yet its vacuum step lies 0.26 ± 0.05 V from that of the stack with no layer, for an unknown cause. So the zero of these shifts is unsure by about that much, and those from the blank were mostly more negative than the measured ones. This layer's mean shift is negative from the blank and positive from the stack with no layer, so the calculation doesn't show which way it moves a threshold.", "threshold_shift_of_all_cells_V": {"mean": -0.107, "standard_error": 0.066, "cells": 125, "mean_from_the_stack_with_no_layer": 0.155}, "r2SCAN": {"vacuum_step_hafnia_less_silica_eV": -0.036, "slab_gap_eV": 2.394, "highest_filled_state_shares": {"O": 0.95, "Si": 0.0, "Hf": 0.05, "Ti": 0.0, "Nb": 0.0}, "lowest_empty_state_shares": {"O": 0.21, "Si": 0.02, "Hf": 0.0, "Ti": 0.77, "Nb": 0.0}, "threshold_shift_V": -0.93, "largest_force_left_eV_per_angstrom": 0.1, "dopants": {"Nb": {"effective_coordination_number": 4.74, "oxygen_bond_angstrom": 1.905, "share_of_its_oxygens_on_Si": 0.2, "share_of_its_oxygens_on_Hf": 0.6}, "Ti": {"effective_coordination_number": 4.03, "oxygen_bond_angstrom": 1.847, "share_of_its_oxygens_on_Si": 0.36, "share_of_its_oxygens_on_Hf": 0.48}}, "Si_O_Si_bridges": 42, "oxygens_on_one_Si": 12, "O_O_bonds": 0}, "HSE06_on_that_structure": {"vacuum_step_hafnia_less_silica_eV": -0.037, "slab_gap_eV": 3.57}, "structure_from_the_learned_potentials": {"cell_angstrom": [10.5, 10.5, 29.0], "elements": "O Si Si Si O O O Si O O O O O O O Si O O Si Si O O Si O O Si O O Si O Si O Si O Si O O O Si O O O O O Si Si O O O Si O O O O Si O O Si O O O O O Si O Si O Si Si Si O O O O Hf O O O Hf Hf O Hf O Hf Hf O O Hf O O O O Hf O O O O Hf Hf O O O Hf O O Hf O O O O Hf O Hf Hf O O Hf Hf Hf O O O O O O O O O Hf O O Hf Hf Hf Hf O O O O Hf O O O O O O O O O O Ti Nb O Ti Ti O Nb O O O Ti Ti O Ti O O O O O", "tags": "0001010110010101001110110111000101111000000100001001010101111010110001011212121111122222121211121222222211212221121212112122121111212212112221111111111111111111111111111", "positions_angstrom": [[7.743, 0.365, 5.561], [9.655, 6.299, 8.18], [7.18, 1.645, 6.436], [8.023, 3.724, 11.973], [1.966, 5.513, 5.763], [3.12, 3.96, 9.939], [10.245, 7.582, 7.395], [2.194, 9.173, 10.329], [1.796, 0.203, 10.851], [6.762, 8.245, 5.367], [7.498, 1.3, 8.014], [9.726, 0.676, 10.328], [8.402, 5.485, 7.529], [6.096, 7.435, 11.513], [0.429, 5.288, 8.102], [8.283, 0.889, 11.012], [3.124, 0.401, 6.788], [3.268, 7.054, 7.526], [1.176, 6.682, 14.788], [3.401, 4.396, 11.515], [7.748, 5.06, 11.096], [9.973, 4.476, 5.81], [5.528, 3.959, 13.81], [0.582, 3.141, 15.062], [5.882, 6.712, 7.354], [0.332, 7.13, 11.872], [5.912, 9.161, 14.834], [8.264, 4.057, 16.384], [1.796, 0.036, 7.658], [5.55, 1.588, 6.237], [4.544, 6.226, 8.112], [1.01, 8.149, 10.799], [3.195, 3.532, 8.204], [7.059, 3.86, 13.253], [0.5, 4.011, 11.626], [9.108, 1.517, 15.004], [3.63, 6.007, 11.743], [1.057, 1.199, 8.552], [6.973, 10.341, 8.563], [4.412, 6.795, 5.227], [4.245, 4.676, 7.73], [9.366, 8.758, 5.375], [4.045, 2.17, 8.313], [5.471, 2.796, 14.956], [7.913, 9.271, 5.956], [8.308, 4.665, 6.132], [7.144, 5.593, 5.328], [2.264, 9.379, 8.703], [1.992, 3.901, 12.398], [2.872, 6.86, 5.948], [5.365, 10.351, 8.205], [4.803, 6.497, 9.624], [7.734, 9.245, 7.604], [3.609, 8.547, 10.899], [6.051, 6.814, 5.742], [0.668, 2.809, 10.549], [7.751, 3.126, 6.106], [9.486, 0.432, 13.832], [2.08, 7.323, 16.018], [10.192, 6.26, 15.206], [9.213, 7.361, 12.076], [1.903, 3.441, 7.192], [0.495, 5.594, 11.252], [0.908, 4.65, 6.669], [4.552, 3.712, 12.464], [4.542, 7.196, 11.045], [0.64, 10.018, 6.686], [0.274, 8.526, 6.195], [4.538, 0.976, 7.355], [0.721, 1.233, 10.131], [1.712, 7.989, 5.557], [8.932, 6.904, 9.504], [2.27, 5.461, 14.547], [2.08, 5.714, 21.951], [9.756, 2.235, 19.697], [10.053, 2.219, 21.745], [0.55, 0.467, 13.479], [2.081, 9.215, 21.954], [4.486, 2.222, 19.669], [4.348, 5.674, 19.699], [3.339, 3.933, 19.806], [6.607, 7.295, 18.065], [5.746, 9.287, 18.09], [3.547, 9.213, 23.352], [6.211, 0.47, 22.25], [7.326, 2.222, 21.952], [4.799, 5.72, 21.768], [6.211, 7.468, 22.25], [0.78, 3.666, 20.01], [4.842, 0.467, 23.724], [0.415, 2.071, 17.916], [7.657, 3.97, 23.768], [9.901, 9.186, 19.675], [5.648, 2.485, 17.912], [8.449, 3.66, 19.865], [7.324, 9.22, 21.955], [5.854, 3.954, 20.087], [3.547, 2.213, 23.352], [8.804, 2.219, 23.332], [10.096, 7.469, 23.699], [7.655, 0.471, 23.767], [10.052, 5.718, 21.745], [3.546, 5.714, 23.35], [4.798, 9.219, 21.769], [1.557, 0.488, 16.204], [1.856, 0.422, 18.276], [2.399, 7.463, 23.768], [0.535, 9.362, 18.044], [2.399, 3.964, 23.768], [4.842, 7.465, 23.725], [0.967, 0.464, 22.233], [3.193, 3.807, 16.18], [1.766, 7.637, 18.279], [0.967, 3.964, 22.23], [3.055, 2.17, 18.033], [2.398, 0.463, 23.773], [7.174, 3.961, 18.457], [8.804, 5.718, 23.332], [1.795, 3.811, 18.337], [3.388, 0.437, 19.787], [10.097, 3.965, 23.701], [0.783, 7.73, 20.093], [10.094, 0.468, 23.7], [4.842, 3.967, 23.726], [4.856, 7.473, 16.588], [4.8, 2.22, 21.769], [5.931, 0.558, 20.036], [3.355, 7.488, 19.709], [4.44, 9.219, 19.641], [5.868, 7.359, 19.988], [2.081, 2.212, 21.954], [3.757, 5.858, 16.071], [0.966, 7.465, 22.23], [8.802, 9.218, 23.332], [7.305, 0.151, 18.55], [7.326, 5.719, 21.953], [2.69, 5.699, 18.013], [1.06, 7.373, 13.306], [7.657, 7.468, 23.767], [6.211, 3.969, 22.251], [10.052, 9.218, 21.745], [0.73, 0.465, 20.051], [8.724, 0.442, 19.911], [7.817, 7.36, 16.284], [8.111, 8.724, 18.833], [8.449, 0.554, 12.579], [7.76, 10.281, 16.593], [0.079, 4.384, 17.234], [8.352, 2.033, 17.894], [9.615, 3.708, 12.425], [4.499, 2.292, 16.404], [9.57, 2.751, 16.422], [7.991, 5.822, 18.287], [2.156, 3.525, 14.526], [2.062, 0.348, 14.579], [5.436, 5.466, 17.975], [7.651, 8.974, 15.38], [7.299, 10.363, 10.163], [3.106, 9.245, 17.853], [7.75, 2.43, 11.018], [7.86, 6.834, 10.984], [9.415, 5.883, 16.893], [9.142, 9.409, 14.324], [4.372, 9.24, 16.016], [3.217, 9.39, 14.666], [10.434, 6.879, 17.825], [5.051, 5.288, 14.602], [4.555, 0.536, 16.368], [3.001, 1.919, 14.327]]}, "structure_after_r2SCAN": {"cell_angstrom": [10.5, 10.5, 29.0], "elements": "O Si Si Si O O O Si O O O O O O O Si O O Si Si O O Si O O Si O O Si O Si O Si O Si O O O Si O O O O O Si Si O O O Si O O O O Si O O Si O O O O O Si O Si O Si Si Si O O O O Hf O O O Hf Hf O Hf O Hf Hf O O Hf O O O O Hf O O O O Hf Hf O O O Hf O O Hf O O O O Hf O Hf Hf O O Hf Hf Hf O O O O O O O O O Hf O O Hf Hf Hf Hf O O O O Hf O O O O O O O O O O Ti Nb O Ti Ti O Nb O O O Ti Ti O Ti O O O O O", "tags": "0001010110010101001110110111000101111000000100001001010101111010110001011212121111122222121211121222222211212221121212112122121111212212112221111111111111111111111111111", "positions_angstrom": [[7.743, 0.365, 5.561], [9.655, 6.299, 8.18], [7.18, 1.645, 6.436], [7.986, 3.622, 11.905], [1.966, 5.513, 5.763], [3.035, 3.927, 9.872], [10.245, 7.582, 7.395], [2.16, 9.111, 10.322], [1.776, 0.139, 10.845], [6.762, 8.245, 5.367], [7.498, 1.3, 8.014], [9.71, 0.512, 10.285], [8.402, 5.485, 7.529], [6.055, 7.345, 11.552], [0.429, 5.288, 8.102], [8.27, 0.773, 10.962], [3.124, 0.401, 6.788], [3.268, 7.054, 7.526], [1.027, 6.296, 14.637], [3.345, 4.284, 11.454], [7.661, 4.96, 11.037], [9.973, 4.476, 5.81], [5.432, 3.622, 13.676], [0.39, 2.717, 14.827], [5.882, 6.712, 7.354], [0.292, 6.993, 11.768], [5.65, 8.682, 14.572], [8.038, 3.592, 16.1], [1.796, 0.036, 7.658], [5.55, 1.588, 6.237], [4.544, 6.226, 8.112], [0.96, 8.078, 10.749], [3.195, 3.532, 8.204], [6.982, 3.627, 13.156], [0.436, 3.936, 11.525], [9.003, 0.99, 14.901], [3.61, 5.883, 11.718], [1.057, 1.199, 8.552], [6.973, 10.341, 8.563], [4.412, 6.795, 5.227], [4.245, 4.676, 7.73], [9.366, 8.758, 5.375], [4.045, 2.17, 8.313], [5.309, 2.37, 14.711], [7.913, 9.271, 5.956], [8.308, 4.665, 6.132], [7.144, 5.593, 5.328], [2.264, 9.379, 8.703], [1.924, 3.769, 12.267], [2.872, 6.86, 5.948], [5.365, 10.351, 8.205], [4.804, 6.484, 9.624], [7.734, 9.245, 7.604], [3.552, 8.455, 10.908], [6.051, 6.814, 5.742], [0.542, 2.71, 10.489], [7.751, 3.126, 6.106], [9.344, -0.034, 13.691], [1.896, 6.934, 15.876], [10.026, 5.832, 14.94], [9.172, 7.189, 12.014], [1.903, 3.441, 7.192], [0.466, 5.494, 11.078], [0.908, 4.65, 6.669], [4.492, 3.488, 12.29], [4.503, 7.115, 11.071], [0.64, 10.018, 6.686], [0.274, 8.526, 6.195], [4.538, 0.976, 7.355], [0.681, 1.14, 10.117], [1.712, 7.989, 5.557], [8.903, 6.882, 9.487], [2.106, 5.06, 14.433], [1.774, 5.194, 21.68], [9.474, 1.734, 19.442], [9.747, 1.699, 21.473], [0.385, -0.048, 13.263], [1.775, 8.695, 21.683], [4.221, 1.723, 19.41], [4.065, 5.181, 19.443], [3.068, 3.426, 19.564], [6.362, 6.832, 17.802], [5.475, 8.835, 17.822], [3.24, 8.693, 23.08], [5.905, -0.05, 21.978], [7.02, 1.702, 21.681], [4.492, 5.2, 21.496], [5.905, 6.948, 21.979], [0.503, 3.154, 19.749], [4.535, -0.053, 23.453], [0.171, 1.589, 17.659], [7.351, 3.45, 23.497], [9.62, 8.696, 19.406], [5.425, 1.956, 17.649], [8.19, 3.184, 19.6], [7.017, 8.7, 21.683], [5.581, 3.455, 19.8], [3.24, 1.693, 23.08], [8.497, 1.699, 23.061], [9.79, 6.949, 23.428], [7.349, -0.048, 23.496], [9.746, 5.198, 21.473], [3.239, 5.194, 23.078], [4.492, 8.699, 21.497], [1.397, 0.047, 15.943], [1.603, -0.065, 18.033], [2.092, 6.943, 23.496], [0.283, 8.888, 17.782], [2.092, 3.444, 23.496], [4.536, 6.945, 23.453], [0.661, -0.056, 21.961], [3.015, 3.325, 15.962], [1.506, 7.163, 18.052], [0.66, 3.444, 21.958], [2.824, 1.674, 17.768], [2.092, -0.057, 23.501], [6.932, 3.472, 18.191], [8.497, 5.198, 23.061], [1.545, 3.313, 18.114], [3.101, -0.049, 19.552], [9.791, 3.445, 23.429], [0.474, 7.221, 19.821], [9.788, -0.052, 23.429], [4.536, 3.447, 23.454], [4.659, 7.033, 16.373], [4.493, 1.7, 21.497], [5.647, 0.051, 19.768], [3.085, 7.005, 19.463], [4.174, 8.743, 19.377], [5.591, 6.844, 19.699], [1.775, 1.692, 21.682], [3.599, 5.396, 15.957], [0.66, 6.945, 21.958], [8.496, 8.698, 23.061], [7.029, -0.31, 18.268], [7.019, 5.199, 21.681], [2.418, 5.205, 17.801], [1.019, 7.093, 13.206], [7.35, 6.948, 23.495], [5.905, 3.449, 21.979], [9.746, 8.698, 21.473], [0.438, -0.036, 19.784], [8.433, -0.056, 19.633], [7.59, 6.888, 16.006], [7.83, 8.243, 18.546], [8.316, 0.347, 12.493], [7.498, 9.794, 16.314], [-0.155, 3.939, 17.002], [8.096, 1.573, 17.639], [9.566, 3.693, 12.366], [4.298, 1.823, 16.142], [9.375, 2.321, 16.211], [7.712, 5.336, 17.994], [1.98, 3.115, 14.343], [1.921, -0.077, 14.324], [5.12, 4.964, 17.673], [7.396, 8.497, 15.095], [7.258, 10.278, 10.139], [2.862, 8.78, 17.622], [7.804, 2.329, 10.931], [7.797, 6.737, 10.948], [9.156, 5.441, 16.602], [8.901, 8.945, 14.058], [4.121, 8.766, 15.76], [3.007, 8.92, 14.368], [10.159, 6.431, 17.539], [4.925, 4.906, 14.503], [4.306, 0.072, 16.047], [2.805, 1.521, 14.009]]}, "run_times": ["melt and quench of 2 cells with the learned potential PET-MAD, 64 runs (169 atoms): 2,472 to 5,498 s each on 4 vCPUs (AMD EPYC, Intel Xeon).", "r²SCAN relaxation, 127 runs (169 atoms): 113 to 826 s each on 16 vCPUs (AMD EPYC, Intel Xeon).", "HSE06 single point, 4 runs (169 atoms): 507 to 950 s each on 16 vCPUs (AMD EPYC, Intel Xeon)."]}